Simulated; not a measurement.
{"formula": "CuO", "space_group": "C2/c", "property": "relaxed structure and ground state", "method": {"name": "HSEsol", "program": "dft", "in_general": "The crystal is relaxed with density functional theory in a plane-wave PAW code, using HSEsol, a hybrid of PBEsol with a quarter of exact exchange at short range, with spin. DFT starts from a learned potential's guess (PET-MAD or PET-OMat) where that lies near the starting structure, and from the starting structure too where the guess goes far. A few collinear magnetic orders are tried wherever a moment survives, and the relaxation keeps the starting symmetry unless such an order lowers it. All this is at 0 K, for perfectly ordered crystals, without zero-point energy, spin–orbit coupling, a Hubbard U or long-range dispersion forces. Here r²SCAN relaxes each crystal first and searches its magnetic orders. HSEsol then relaxes it again on a coarser k-mesh, and its energy is corrected to the usual mesh by the change that r²SCAN shows between the two. In HSE06, where we tested it, that leaves an error of about 2 meV per atom in an insulator, and up to 20 in a metal. Where both functionals give a crystal no moments and a gap of over 0.15 eV, and r²SCAN shows that the coarser mesh displaces its structure, that is corrected in the same way.", "caveats": ["HSEsol keeps HSE06's screening length, which HSE06's authors chose partly by its agreement with 13 solids' measured band gaps, and this crystal may have been among them."]}, "values": {"volume_Å3_per_atom": 10.39, "density_g_per_cm3": 6.36, "formation_energy_eV_per_atom": -0.737, "band_gap_eV": 2.49, "least_direct_gap_eV": 2.72, "magnetic_order": "antiferromagnetic", "net_spin_moment_μB_per_formula_unit": 0.0, "largest_atomic_spin_moment_μB": 0.69}, "structure": {"cell": {"a": 4.291, "b": 3.805, "c": 5.104, "beta": 94.28}, "sites": [["Cu", "4c", 0.25, 0.25, 0], ["O", "4e", 0, 0.028, 0.25]], "relaxed_in": "HSEsol", "starting_structure": "a measured one from the Crystallography Open Database", "before_relaxation": {"space_group": "C2/c", "cell": {"a": 4.684, "b": 3.423, "c": 5.129, "beta": 99.54}, "sites": [["Cu", "4c", 0.25, 0.25, 0], ["O", "4e", 0, 0.0816, 0.25]]}}, "measured": ["Measured at an unlisted temperature: a = 4.684 Å, b = 3.423 Å, c = 5.129 Å and β = 99.54° (Volanti et al., CrystEngComm, 2010; COD 7212242). The relaxed volume is 2.5% larger. In the measured cell, the relaxed fractional coordinates put every atom within 0.19 Å of its measured place."], "notes_on_the_results": {"notes": ["Relaxed CuO: space group C2/c, 4 atoms in the primitive cell, 10.39 Å³ per atom, 6.36 g/cm³", "Neighbours: Cu has 4 O at 1.92 Å and 4 Cu at 2.87 Å [CuO₄ square, angles 84 to 96°]. O has 4 Cu at 1.92 Å.", "Formation energy: −0.737 eV per atom, from fcc Cu (space group Fm-3m) and O₂ molecules.", "Magnetism: antiferromagnetic, with no net moment. Spins are opposed in half of the Cu–Cu pairs at 2.87 Å and in half at 3.18 Å. The spins form alternating (1 1 −1) layers, 2.5 Å apart. The moments within atomic spheres, whose radii are about 0.4 of each atom's shortest bond and so grow with it, are Cu ±0.69, O ±0.14 μB. r²SCAN searched the magnetic orders from 11 collinear starts, and its best with opposed spins was then relaxed in HSEsol, as were parallel spins. In HSEsol it lies 18.5 meV per Cu below them, give or take 8 on these k-meshes. So that difference isn't given as the energy between orders. In r²SCAN itself, the best order with opposed spins lies 39 meV per Cu below parallel spins.", "This order strains the crystal by up to 1.7% and shifts atoms by up to 0.04 Å, which is averaged out in the structure above.", "r²SCAN had relaxed the crystal to 10.76 Å³ per atom.", "The first relaxation, in r²SCAN, removed the written distortion, so HSEsol was also started from the starting structure. That start ended 4 meV per atom lower. The second one's result is given.", "Band gap (HSEsol): 2.49 eV, indirect. The least direct gap is 2.72 eV. That is in the zone of the magnetic cell, which is twice as large as the crystal's primitive cell and folds its bands. On this structure r²SCAN's gap is 0.31 eV, and its least direct gap is 0.61 eV."]}, "run_times": {"this_calculation": ["r²SCAN single point, 33 runs: from 4 s (4 atoms, 392 k-points, light settings) to 25 s (8 atoms, 512 k-points, spin-polarised) on 4 vCPUs, summing to 4.7 min.", "r²SCAN single point, 10 runs (spin-polarised): from 4 s (16 atoms, 5×5×5 k-mesh, light settings) to 19 s (4 atoms, 5,488 k-points) on 16 vCPUs, summing to 85 s.", "r²SCAN relaxation, 6 runs (spin-polarised): from 4 s (8 atoms, 200 k-points, 2 steps) to 18 s (4 atoms, 4,608 k-points, 4 steps) on 16 vCPUs (AMD EPYC), summing to 60 s.", "r²SCAN relaxation, 3 runs (4 atoms): from 14 s (384 k-points, spin-polarised, 2 steps) to 41 s (864 k-points, 8 steps) on 4 vCPUs (Intel Xeon), summing to 80 s.", "HSEsol single point, 8 runs (spin-polarised): from 29 s (4 atoms, 240 k-points) to 2.7 min (8 atoms, 120 k-points) on 16 vCPUs, summing to 13 min.", "PBEsol+U single point, 8 runs (spin-polarised): from 4 s (8 atoms, 32 k-points) to 5 s (4 atoms, 64 k-points) on 4 vCPUs (AMD EPYC), summing to 37 s.", "PBEsol+U search for the lowest filling of the orbitals, 4 runs (spin-polarised, light settings): from 4 s (8 atoms, 32 k-points) to 18 s (4 atoms, 64 k-points) on 4 vCPUs (AMD EPYC), summing to 45 s.", "HSEsol relaxation, 6 runs (spin-polarised): from 2.6 min (4 atoms, 240 k-points, 5 steps) to 22 min (8 atoms, 120 k-points, 15 steps) on 16 vCPUs (AMD EPYC), summing to 44 min.", "r²SCAN single point with band energies, 2 runs (8 atoms, 468 k-points, spin-polarised): 6 s (bands at 44 k-points) and 12 s (bands at 770 k-points) on 16 vCPUs (AMD EPYC).", "HSEsol single point with band energies (8 atoms, 96 k-points, bands at 2 k-points, spin-polarised): 2.0 min on 16 vCPUs (AMD EPYC).", "Together these used 17 vCPU-hours."]}}